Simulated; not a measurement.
{"formula": "C13H19NO", "space_group": "Cc", "property": "Bader charges", "method": {"name": "r²SCAN+rVV10, with Bader's analysis of the density", "program": "our DFT code", "known_error": "In our tests on over 100 crystals, our DFT code's and VASP's mean charges of an element differed by 0.01 e in the median, and by about 0.3 e at most, in perchlorates, where our DFT code's match a calculation with all the electrons."}, "notes": ["Sites are numbered by element in the order of the structure's list, and are given only where an element's atoms differ by 0.05 e or more.", "A Bader charge is not an oxidation state: in a salt it's usually smaller, and in an alloy it also counts how the atoms share the space.", "Our own script averages the atoms' charges, and gives any maximum of the density on a bond between two like atoms of a non-metal or metalloid to those atoms.", "The remaining notes are on the crystal's structure and ground state.", "In a crystal of molecules, the gap in r²SCAN+rVV10 was typically 35 to 45% narrower than by G₀W₀ in our tests."], "structure": {"cell": {"a": 11.945, "b": 10.912, "c": 8.433, "beta": 94.37}, "sites": [["C", "4a", 0, 0.0484, 0], ["C", "4a", 0.0192, 0.2713, 0.0731], ["C", "4a", 0.0624, 0.1437, 0.1069], ["C", "4a", 0.0872, 0.3645, 0.0449], ["C", "4a", 0.1663, 0.299, 0.6379], ["C", "4a", 0.202, 0.3018, 0.4689], ["C", "4a", 0.2206, 0.1902, 0.7258], ["C", "4a", 0.331, 0.3104, 0.4648], ["C", "4a", 0.3492, 0.1967, 0.7376], ["C", "4a", 0.3551, 0.2864, 0.3001], ["C", "4a", 0.3737, 0.4402, 0.509], ["C", "4a", 0.3934, 0.2096, 0.5698], ["C", "4a", 0.397, 0.0807, 0.817], ["H", "4a", 0.0208, 0.0606, 0.8765], ["H", "4a", 0.0265, 0.0442, 0.5352], ["H", "4a", 0.0487, 0.1212, 0.2303], ["H", "4a", 0.0545, 0.4559, 0.0211], ["H", "4a", 0.0748, 0.2924, 0.635], ["H", "4a", 0.1528, 0.1408, 0.0942], ["H", "4a", 0.1774, 0.3522, 0.047], ["H", "4a", 0.1647, 0.3787, 0.4007], ["H", "4a", 0.1723, 0.2181, 0.4075], ["H", "4a", 0.19, 0.3838, 0.7013], ["H", "4a", 0.1938, 0.1845, 0.8466], ["H", "4a", 0.194, 0.105, 0.6649], ["H", "4a", 0.3297, 0.5064, 0.4296], ["H", "4a", 0.352, 0.4589, 0.63], ["H", "4a", 0.3778, 0.2824, 0.9416], ["H", "4a", 0.368, 0.0746, 0.9367], ["H", "4a", 0.3697, -0.0016, 0.7509], ["H", "4a", 0.3738, 0.1217, 0.5118], ["H", "4a", 0.4884, 0.0832, 0.8264], ["O", "4a", 0.386, 0.3008, 0.83], ["N", "4a", 0.3699, 0.267, 0.1687]], "relaxed_in": "r²SCAN+rVV10", "starting_structure": "a measured one from the Crystallography Open Database"}, "values": {"mean_charges_e": {"C": 0.12, "H": 0.05, "O": -1.17, "N": -1.36}, "charges_of_unlike_sites_e": {"C1": 0.02, "C2": -0.06, "C3": 0.01, "C4": -0.09, "C5": 0.02, "C6": 0.02, "C7": 0.01, "C8": 0.14, "C9": 0.56, "C10": 0.95, "C11": 0.01, "C12": 0.03, "C13": -0.03, "H1": 0.0, "H2": 0.01, "H3": 0.05, "H4": 0.03, "H5": 0.03, "H6": 0.0, "H7": 0.05, "H8": 0.01, "H9": 0.01, "H10": 0.01, "H11": 0.01, "H12": -0.01, "H13": 0.04, "H14": 0.04, "H15": 0.61, "H16": 0.0, "H17": 0.01, "H18": 0.01, "H19": 0.02}, "mean_basin_volumes_Å3": {"C": 8.4, "H": 6.5, "O": 14.8, "N": 21.9}}, "ground_state": {"method": "r²SCAN+rVV10", "program": "our DFT code", "energy_above_hull_meV_per_atom": 133, "magnetic_order": "none"}, "notes_on_the_results": {"notes": ["The remaining notes are on the crystal's structure and ground state.", "Its volume ends 7% smaller than in the measured structure from which it began. The calculation leaves out thermal and zero-point expansion."]}, "run_times": {"this_property": ["Our DFT code, r²SCAN+rVV10 single point with Bader charges (68 atoms, 75 k-points): 30 s on 16 vCPUs (AMD EPYC)."]}}